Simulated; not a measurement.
{"film": "TiSi", "face": "TiSi(210)", "precursor": "Ti(N(CH3)2)3Cp", "co_reactants": ["SiH4"], "abbreviations": {"CpH": "cyclopentadiene, C5H6", "Cp": "cyclopentadienyl, C5H5"}, "about": "A calculated cycle of thermal atomic layer deposition (ALD), in growth on one face of the film itself, so it says nothing of nucleation on another material. Its values are calculated, and use a measurement only where they say so. The precursor and the process may never have been tried, and volatility wasn't calculated. * marks an adsorbed species, (g) a gas and (s) a solid. Formulas show which atoms are joined, and no multiple bonds.", "caveat": "In rev-vdW-DF2's tests of this slab with Cl, CO and an adatom, a finer k-mesh than the energies' moved an energy of adsorption by up to 0.005 eV (0.3%), a wider cell (where the site was the same) by 0.006 eV (0.4%), and more held layers by 0.03 eV (1.6%), where the percentages are of those energies' mean size.", "series": ["Thermal ALD on TiSi(210) with SiH4, in which the metal's precursor changes", "Thermal ALD on TiSi(210) from Ti(N(CH3)2)3Cp, in which the co-reactant changes", "Thermal ALD from Ti(N(CH3)2)3Cp and SiH4, in which the film or its face changes"], "conditions": "Ti(N(CH3)2)3Cp at 10 Pa for 2 s, then SiH4 at 100 Pa for 10 s, each followed by 5 s in vacuum.", "method": {"slab": "The slab was cut from the crystal at rev-vdW-DF2's lattice (a = 6.520, b = 3.632, c = 4.994 Å), and is 8.2 Å thick, with its lowest 56% of atoms held and Si outermost. In rev-vdW-DF2 it had the lowest surface energy of 38 endings of 9 low-index faces that aren't polar, each in its smallest cell, at chemical potentials midway between those of the film's equilibria with its two neighbouring solids.", "dft": "Plane-wave PAW DFT in our DFT code. Each adsorbed fragment and each step was calculated alone on a slab about 11 to 14 Å wide. Learned potentials proposed poses and paths, and rev-vdW-DF2 gave the structures and the adsorbates' harmonic vibrations. r²SCAN+rVV10, optB88-vdW and RPBE are single points on those. optB88-vdW is close kin to rev-vdW-DF2, so their agreement shows little. RPBE has no dispersion, and can leave a molecule unbound on those structures, which acts as a false barrier to its landing, so its kinetics means little for bulky precursors.", "network": "The steps were listed by rule: the loss of each ligand, the scissions of small fragments, chosen transfers of H and of ligands, and the ways to volatile products. A step outside that list may be faster. A metal complex or silane that any of our cycles doses is taken only in the pose in which it lands, even where a step makes it on the face. Some have a form that is lower by 0.2 to about 2 eV, so such a step can be far too slow. A larger ligand breaks down only by the one or two routes that a rough search with the learned potential PET-MAD found easiest, and takes H in one order. That choice matters: for one Ru precursor, adding other cycles' carbon fragments cut the growth 7 to 600 times, and the precursor's own deposition thousands of times.", "rates": "Harmonic transition-state theory, on the adsorbates' own modes less a saddle's lowest, with those under 50 cm⁻¹ raised to that, and ideal gases with their full entropy. There's no tunnelling, and equivalent paths count once. Diffusion and a molecule's landing in its adsorbed state are assumed to have no barrier. An atom joins or leaves a solid, with no barrier, as a bare adatom. On a flat face a lone one usually lies well above the solid, so the last ligand may leave more easily at a real step or island. A metal atom can also do so with one of the face's O, as at a kink, and in a further run with one halogen. Either can give etching, which may or may not be real. Where DFT's layers of a compound film's own elements, or of Al or Zn, gather into islands, atoms also pass straight between those and the solids, which can speed etching as well as growth, though a step's values are a lone adatom's. Other atoms first have to leave theirs.", "simulation": "Our own mean-field rate equations, with 15 sites a nm² and nothing fitted to measurements, ran from the clean face for up to 100 cycles. Residues can go on building up for thousands, so even a growth that isn't marked as still changing may later fall, or stop. By-products never return, one with a metal, Si or B but no C or H leaves no faster than its vapour pressure in that functional allows (where it isn't also a reactant, and the calculated solids and 100 Pa of O2 can make it up; RPBE's is often many powers of ten above the others', and can give false etching), and the face keeps its structure. In a cycle, residues stay on top and block the face, and a solid that their chemical potentials favour is only noted. The precursor was also run by itself, on the steps that all its cycles on this face share, and once more with its metal's carbides, nitrides, oxides and phosphides free to grow and one atomic layer of the film within reach. Any carbon of its own can also become graphite, with no barrier, in a third such run, and in no other. In those three its own O, and its N except on a nitride, are crowded as its other fragments are. No other solid has a surface of its own, so the model can miss the growth of an oxide that ends a real window. The cycles ended sooner only where they repeated exactly, or were very slow to integrate. Any others are marked as still changing if their deposit varied by over 5% plus 0.005 atoms a nm² in the last 30, unless they swing. A swing's mean can depend on the time steps. The metal and each calculated compound of the film's two elements can grow, with no barrier to nucleation or to mixing, though a bare metal atom reaches a compound only through its pure solid, and one atomic layer of the earlier film can react in each cycle, or in the whole of a reactant's run by itself. Many windows rest on that depth. Si or B that nothing takes up stays adsorbed, so its dose limits itself by assumption. Bare foreign adatoms that are under 1e-20 a site name no solid, unless the face also holds islands of them, or bare carbon chains.", "crowding": "A fragment's binding weakens as in DFT's layers of it, or of one with the same two or more atoms other than H, and steeply beyond the densest, which a small cell can make too sharp for a large ligand. Any other, and NH3, is raised by the layer's spreading pressure times its van der Waals footprint, and if it's volatile by at most its binding. Any attraction in DFT's layers is left out, unless single atoms gather into islands. A gas with a calculated vapour pressure counts as volatile above 1e-4 Pa, a sharp switch that can itself start or stop the growth. Only this cycle's own layers lend their curves, so another cycle on this face may crowd the same fragment differently. A molecule that may lie on top of the layer takes almost no room, so one that evaporates slowly can pile up past a layer. A metal complex's saddle is raised as its reactants are, and any other by the mean of its two sides. There are no hydrogen bonds between unlike species, so NH3 and H2O are hindered too much. In 5678 of our rev-vdW-DF2 calculations of a fragment or a saddle in a layer of another, made after this rule was chosen, the mean rise was 0.52 eV, and 0.80 eV by this rule, whose mean error was 0.50 eV (77% of the rises' mean size). 40% of those layers were of O, CO, Cl or F, and 75% on pure metals. A full layer can jam, since a step's products need their whole size in it, which can give a false lack of growth. Growth can be very sensitive to those sizes: making one residue 7% smaller cut one cycle's a hundredfold, and giving fragments that differ only in H their own sizes, in place of one, moved some onsets by over 200 K, in several functionals alike. The model also assumes that H crowds only H, that bare metal atoms crowd only each other, that a co-reactant's own O, N, halogen, Si, B, Al or Zn species crowd only each other (but for O beside a halide or oxide precursor), and that all the rest crowd each other. In DFT's layers those groups do crowd each other. The assumption stands in for a real layer's defects and for reactions on top of it, so the groups' amounts can add up to more than a real face holds. One further run has a single group. Where a layer was calculated in two cells, and its lone fragment binds more strongly in the wider one than in the narrower, that gain is left out, as is any smaller repulsion."}, "checks_against_measurements": ["This model missed our pass mark against published processes (70% of each outcome right, and temperatures within 50 K, better than guessing their median and 75% in order). So did an earlier version, whose cases guided its changes. It ran at its own doses, on flat faces, and is fitted to no case, but wasn't built blind to any. Growth counted, self-limited or not, at any temperature that the paper tried, unless one foreign solid stayed favoured. The figures are rev-vdW-DF2's. Its new cases are too few for a pass. Of 6 processes that grew the metal, it grew it in 3, but all of those are just old cases with one more dose. In 6 that grew an oxide or a nitride, it grew no metal, but nothing else either. For 7 precursors, its temperatures of decomposition were a mean 219 K from the published ones (42% of the absolute temperature; +162 K with its sign), or 120 K (23%; +40 K) if their carbon can become graphite, against 85 K for guessing their median. Many of the published ones are only upper bounds, and one is disputed. On the old cases, which are no test of the changes, it grew the metal in 19 of the 24 that did (RPBE in 4, and rev-vdW-DF2 in 2 if every adsorbate crowds every other), and wrongly in 3 of the 11 that didn't. It was off by 78 K (16%; +58 K) in 18 lowest reported temperatures of growth, against 47 K for guessing, and by 267 K (50%; +255 K) in 8 of decomposition, or 126 K (24%; +37 K) with graphite, against 86 K. Temperatures outside 50 to 650 °C count as those ends, and without graphite 9 of the 15 precursors didn't decompose below 650 °C. Most of the processes that grew the metal burn the ligands of Ru, Rh or Ir, and none confirms the model's growth from a chloride, or of a silicide or an aluminide.", "The model also missed our pass mark on published processes for Co, Cu, Ni, Pt, W and four nitrides, with no silicide or aluminide among them. They were listed beforehand, but the model was then changed after runs on closely related cycles, and a few weren't calculated. In rev-vdW-DF2 it grew the metal in 13 of 15 that did (7 if every adsorbate crowds every other, and 4 in RPBE), though two of those were only a Cu precursor's own decomposition. The count stayed at 13 until more of nitrogen's steps were added, which made it 14, but that came after these results had been seen, so the gain is no test. It grew the metal in just 2 of 12 more that had been set aside as poorer tests. It grew a conducting nitride in 2 of 10 that did, and only from 450 °C. Of 28 that gave an oxide, another nitride or nothing, it wrongly grew the conductor in 11 (4 with that crowding), and nothing in 14. With O₂ or O₃ as the only co-reactant, all 12 processes of Co, Cu, Ni and W really gave oxides, but it gave the metal in 7. It was off by a mean 122 K (23% of the absolute temperature; +89 K with its sign) in 11 lowest reported temperatures of growth, most of all on the nitrides, against 79 K for guessing their median. In 11 temperatures of decomposition, many only bounds and none on Cu or Ni, it was off by 264 K (51%; +264 K), or 135 K (26%; +84 K) with graphite, against 66 K. Those figures count as 650 °C the 2 that didn't grow below that, and the 7 that didn't decompose (1 with graphite).", "Against the tabulated enthalpies of 26 whole reactions of 12 precursors (halides, carbonyls and RuO₄), for each molecule of precursor, the mean absolute error was 1.57 eV (47% of the mean size) in rev-vdW-DF2, 1.59 (47%) in r²SCAN+rVV10, 1.94 (57%) in optB88-vdW and 1.76 (52%) in RPBE. Every one was too far uphill in every method, so the methods' spread doesn't show this error. VASP repeated three of them in all but RPBE, and was a further 0.05 to 0.36 eV uphill (2% to 13% of the error). In rev-vdW-DF2, 93 differences between them of over 0.3 eV (5.1 on average) were 15% off, and 95% had the right sign. So rev-vdW-DF2 missed our pass mark (0.5 eV and 15%). For 3 that burn two precursors' ligands, the mean absolute error was 5.53 eV (8.9% of the mean size) in rev-vdW-DF2, 4.46 (7.1%) in r²SCAN+rVV10, 5.67 (9.1%) in optB88-vdW and 4.88 (7.8%) in RPBE. So rev-vdW-DF2 missed our pass mark (the same).", "Against 15 barriers of small molecules on Ru, Rh, Ir and NiAl, derived from measurements (three are those of functionals that match molecular beams, one of them RPBE), the mean absolute error was 0.41 eV (46% of the mean size) in rev-vdW-DF2, 0.50 (55%) in r²SCAN+rVV10, 0.35 (39%) in optB88-vdW and 0.16 (18%) in RPBE. On average rev-vdW-DF2 put the 7 from the gas 0.56 eV (77%) too low, the 5 splittings on the surface 0.29 eV (31%) too low and the 3 recombinations 0.28 eV (22%) too high. In rev-vdW-DF2, 29 differences between them of over 0.2 eV (0.87 on average) were 58% off, and 86% had the right sign. So rev-vdW-DF2 missed our pass mark (0.2 eV and 25%, with differences under 50% off and 85% right in sign). RPBE met it. Trends between faces are barely tested. No measured case had a halogen, a precursor or a large ligand, or was on Mo or a silicide.", "Against 9 binding energies of H, O and small molecules on Ru, Rh and Ir, derived from measurements, the mean absolute error was 0.33 eV (29% of the mean size) in rev-vdW-DF2, 0.49 (43%) in r²SCAN+rVV10, 0.33 (29%) in optB88-vdW and 0.29 (25%) in RPBE. In rev-vdW-DF2, all of them were too strong. RPBE's error is mostly that of NH₃ and two alkanes, which it binds too weakly or not at all. In rev-vdW-DF2, 7 differences between them of over 0.2 eV (0.61 on average) were 25% off, and 100% had the right sign. So rev-vdW-DF2 missed our pass mark (0.2 eV and 25%, with differences under 50% off and 85% right in sign). Trends between faces are barely tested. No measured case had a halogen, a precursor or a large ligand, or was on Mo or a compound."], "this_network": {"fragments": 87, "steps": {"with a saddle": 125, "with an estimated top": 5}, "layers": 18}, "how_steps_are_given": "Each functional's list is the reaction energy and the barrier (electronic, in eV), and log10 of the rate constant per second at 200, 300 and 400 °C. All are for the bare face, and count from reactants that lie apart, so crowding changes them. A rate is the constant times each reactant's coverage, and a landing's is for one site at its dose's pressure. The bonds and the prefactor are rev-vdW-DF2's, and the prefactor goes with the electronic barrier at 300 °C. The lists of fastest steps rank only scissions, chosen transfers and desorption, and not additions or most other reverse steps, which may be faster.", "cycle": {"simulation": "rev-vdW-DF2's at 400 °C", "outcome": "no growth of TiSi, with solid SiC favoured", "route": "A closed route for one unit of film, which doesn't run at any useful rate. It's pieced together from the commonest steps in any of that simulation's cycles, with a preference for taking up a co-reactant and for ordinary by-products.", "net": {"reaction": "Ti(N(CH3)2)3Cp(g) + SiH4(g) → TiSi(s) + 3 CH3NCH2(g) + 5/2 C2H4(g) + H2(g)", "electronic energy, and free energy at 200, 300 and 400 °C with each gas at 1 bar, in eV": {"rev-vdW-DF2": [4.09, 0.47, -0.23, -0.92], "r²SCAN+rVV10": [4.52, 0.9, 0.2, -0.49], "optB88-vdW": [4.3, 0.69, -0.01, -0.71], "RPBE": [2.71, -0.91, -1.61, -2.3]}, "agreement": "The functionals disagree on the sign at 300 °C, where they differ by up to 1.81 eV, or 353% of its mean size.", "by_other_methods": {"about": "Enthalpy at 298 K, partly from measurement. The gases and the solid's free atoms are in each method, in Gaussians, with rev-vdW-DF2's vibrations. The atoms condense by their elements' measured enthalpies of sublimation (CRC Handbook, 2000), and a compound forms from its elements in rev-vdW-DF2. It has no spin–orbit coupling, whose lowering of a heavy atom would put deposition further downhill. No rate or simulation uses it. Against the tabulated enthalpies of 12 reductions of gaseous halides and oxides by H₂, the mean absolute error was 0.46 eV (20% of the mean size) in ωB97M-V, 0.55 (23%) in ωB97M(2) and 0.35 (15%) in CCSD(T). So ωB97M-V missed our pass mark (0.5 eV and 15%). On the 26 reactions by which the slabs' methods were checked, the mean absolute error was 0.72 eV (21% of the mean size) in ωB97M-V, 0.85 (25%) in ωB97M(2) and 0.32 (9.4%) in CCSD(T). On the 3 that burn ligands, the mean absolute error was 1.68 eV (2.7% of the mean size) in ωB97M-V, 1.68 (2.7%) in ωB97M(2) and 0.32 (2.1%) in CCSD(T) (on the 1 that gave a value). No scored case had Rh or Ir.", "enthalpy_at_25_°C_eV": {"CCSD(T)": 3.65, "ωB97M-V": 3.04, "ωB97M(2)": 3.64}}}, "doses": [{"dose": "Ti(N(CH3)2)3Cp", "sum": "Ti(N(CH3)2)3Cp(g) + 7/4 C2* + Si* → TiSi(s) + 3 CH3NCH2(g) + CHCHCHC* + 3/2 CHCHC* + H2(g)", "steps": [{"step": "Ti(N(CH3)2)3Cp(g) → Ti(N(CH3)2)3(Cp)*", "rev-vdW-DF2": [-1.19, 0.0, 3.7, 3.7, 3.6], "r²SCAN+rVV10": [-1.27, 0.0, 3.7, 3.7, 3.6], "optB88-vdW": [-1.34, 0.0, 3.7, 3.7, 3.6], "RPBE": [0.47, 0.47, -8.3, -7.3, -6.5]}, {"step": "Ti(N(CH3)2)3(Cp)* → Ti(cyclo[CCHCHCHCH])(N(CH3)2)3* + H*", "rev-vdW-DF2": [-1.15, 0.47, 9.0, 9.6, 10.0], "r²SCAN+rVV10": [-1.1, 0.65, 7.0, 8.0, 8.6], "optB88-vdW": [-0.99, 0.58, 7.9, 8.7, 9.2], "RPBE": [-0.08, 1.29, 0.2, 2.3, 3.9], "bonds_at_the_saddle": "C–H 1.50 Å", "log10_prefactor": 13.7}, {"step": "Ti(cyclo[CCHCHCHCH])(N(CH3)2)3* → Ti(N(CH3)2)3* + cyclo[CCHCHCHCH]*", "rev-vdW-DF2": [-0.54, 0.95, 1.9, 3.7, 4.9], "r²SCAN+rVV10": [-0.56, 0.99, 1.5, 3.3, 4.6], "optB88-vdW": [-0.51, 0.95, 1.9, 3.7, 4.9], "RPBE": [-0.48, 0.86, 2.8, 4.4, 5.6], "bonds_at_the_saddle": "Ti–C 3.54 Å", "log10_prefactor": 12.0}, {"step": "Ti(N(CH3)2)3* → Ti(N(CH3)2)2* + N(CH3)2*", "rev-vdW-DF2": [0.4, 0.94, 4.4, 6.2, 7.4], "r²SCAN+rVV10": [0.5, 0.96, 4.3, 6.0, 7.3], "optB88-vdW": [0.51, 0.92, 4.6, 6.3, 7.5], "RPBE": [0.48, 0.66, 7.4, 8.6, 9.5], "bonds_at_the_saddle": "Ti–N 3.58 Å", "log10_prefactor": 14.5}, {"step": "Ti(N(CH3)2)2* → Ti(CH3NCH2)(N(CH3)2)* + H*", "rev-vdW-DF2": [0.11, 0.67, 7.0, 8.0, 8.8], "r²SCAN+rVV10": [0.1, 0.73, 6.3, 7.5, 8.3], "optB88-vdW": [0.11, 0.69, 6.7, 7.8, 8.6], "RPBE": [0.21, 0.76, 6.0, 7.2, 8.0], "bonds_at_the_saddle": "C–H 1.65 Å", "log10_prefactor": 13.9}, {"step": "Ti(CH3NCH2)(N(CH3)2)* → Ti(N(CH3)2)* + CH3NCH2*", "rev-vdW-DF2": [1.0, 1.34, -1.3, 1.2, 3.0], "r²SCAN+rVV10": [1.05, 1.42, -2.2, 0.4, 2.3], "optB88-vdW": [1.09, 1.32, -1.2, 1.3, 3.1], "RPBE": [1.13, 1.26, -0.5, 1.9, 3.5], "bonds_at_the_saddle": "Ti–N 3.58 Å", "log10_prefactor": 13.0}, {"step": "cyclo[CCHCHCHCH]* → CHCHCHCHC*", "rev-vdW-DF2": [0.34, 1.72, -4.0, -0.9, 1.2], "r²SCAN+rVV10": [0.31, 1.78, -4.6, -1.4, 0.8], "optB88-vdW": [0.35, 1.73, -4.1, -1.0, 1.2], "RPBE": [0.53, 1.82, -5.0, -1.8, 0.5], "bonds_at_the_saddle": "C–C 2.02 Å", "log10_prefactor": 14.2}, {"step": "CHCHCHCHC* → CHCHCHC* + CH*", "rev-vdW-DF2": [0.0, 1.21, 1.0, 3.2, 4.7], "r²SCAN+rVV10": [-0.05, 1.23, 0.8, 3.0, 4.5], "optB88-vdW": [0.01, 1.23, 0.8, 2.9, 4.5], "RPBE": [0.06, 1.28, 0.2, 2.5, 4.1], "bonds_at_the_saddle": "C–C 2.21 Å", "log10_prefactor": 13.8}, {"step": "Ti(N(CH3)2)* → Ti(CH3NCH2)* + H*", "rev-vdW-DF2": [0.21, 0.72, 5.8, 6.9, 7.6], "r²SCAN+rVV10": [0.34, 0.87, 4.3, 5.6, 6.6], "optB88-vdW": [0.29, 0.84, 4.6, 5.8, 6.8], "RPBE": [0.39, 0.89, 4.0, 5.4, 6.4], "bonds_at_the_saddle": "C–H 1.53 Å", "log10_prefactor": 13.2}, {"step": "Ti(CH3NCH2)* → Ti* + CH3NCH2*", "rev-vdW-DF2": [0.77, 1.25, 0.2, 2.4, 4.0], "r²SCAN+rVV10": [0.71, 1.2, 0.6, 2.8, 4.4], "optB88-vdW": [0.83, 1.24, 0.2, 2.5, 4.1], "RPBE": [0.93, 1.32, -0.6, 1.8, 3.5], "bonds_at_the_saddle": "Ti–N 3.20 Å", "log10_prefactor": 13.4}, {"step": "N(CH3)2* → CH3NCH2* + H*", "rev-vdW-DF2": [0.1, 0.96, 4.1, 5.6, 6.7], "r²SCAN+rVV10": [0.16, 1.05, 3.1, 4.8, 6.0], "optB88-vdW": [0.2, 1.04, 3.2, 4.9, 6.1], "RPBE": [0.38, 1.08, 2.8, 4.5, 5.8], "bonds_at_the_saddle": "C–H 1.74 Å", "log10_prefactor": 14.1}, {"step": "CH3NCH2* → CH3NCH2(g)", "times": "3", "rev-vdW-DF2": [1.72, 1.72, 0.3, 3.3, 5.5], "r²SCAN+rVV10": [1.78, 1.78, -0.3, 2.9, 5.1], "optB88-vdW": [1.66, 1.66, 1.0, 3.9, 6.0], "RPBE": [0.65, 0.65, 11.7, 12.8, 13.1], "log10_prefactor": 18.5}, {"step": "2 H* → H2*", "rev-vdW-DF2": [0.11, 0.74, 6.3, 7.6, 8.5], "r²SCAN+rVV10": [0.14, 0.79, 5.8, 7.2, 8.2], "optB88-vdW": [0.07, 0.74, 6.3, 7.6, 8.6], "RPBE": [-0.01, 0.69, 6.8, 8.0, 8.9], "bonds_at_the_saddle": "H–H 1.36 Å", "log10_prefactor": 14.1}, {"step": "H2* → H2(g)", "rev-vdW-DF2": [0.38, 0.38, 11.3, 11.9, 12.2], "r²SCAN+rVV10": [0.42, 0.42, 10.9, 11.5, 12.0], "optB88-vdW": [0.36, 0.36, 11.6, 12.1, 12.4], "RPBE": [0.17, 0.17, 13.0, 13.1, 13.1], "log10_prefactor": 15.2}, {"step": "Ti* → Ti(s)", "reaction_energy_eV": {"rev-vdW-DF2": -1.12, "r²SCAN+rVV10": -0.99, "optB88-vdW": -1.12, "RPBE": -1.08}}, {"step": "Ti(s) + Si* → TiSi(s)", "reaction_energy_eV": {"rev-vdW-DF2": -1.76, "r²SCAN+rVV10": -1.96, "optB88-vdW": -1.72, "RPBE": -1.75}}, {"step": "C2* + H* → CHC*", "times": "2", "rev-vdW-DF2": [-0.46, 0.67, 6.3, 7.5, 8.4], "r²SCAN+rVV10": [-0.48, 0.72, 5.8, 7.1, 8.0], "optB88-vdW": [-0.48, 0.71, 5.9, 7.2, 8.1], "RPBE": [-0.57, 0.64, 6.6, 7.7, 8.6], "bonds_at_the_saddle": "C–H 1.52 Å", "log10_prefactor": 13.4}, {"step": "CHC* → CH* + C*", "times": "1/2", "rev-vdW-DF2": [0.58, 1.08, 2.7, 4.5, 5.9], "r²SCAN+rVV10": [0.63, 1.3, 0.2, 2.5, 4.2], "optB88-vdW": [0.47, 0.99, 3.6, 5.3, 6.5], "RPBE": [0.68, 1.21, 1.2, 3.4, 4.9], "bonds_at_the_saddle": "C–C 2.27 Å", "log10_prefactor": 14.0}, {"step": "CHC* + CH* → CHCHC*", "times": "3/2", "rev-vdW-DF2": [-0.64, 0.76, 4.7, 6.1, 7.1], "r²SCAN+rVV10": [-0.58, 0.85, 3.7, 5.3, 6.4], "optB88-vdW": [-0.61, 0.78, 4.5, 6.0, 7.0], "RPBE": [-0.66, 0.73, 5.1, 6.4, 7.4], "bonds_at_the_saddle": "C–C 2.10 Å", "log10_prefactor": 12.8}, {"step": "2 C* → C2*", "times": "1/4", "note": "Its top isn't a converged saddle, but is held where a learned potential's was.", "rev-vdW-DF2": [-0.84, 0.69, 6.1, 7.3, 8.2], "r²SCAN+rVV10": [-1.05, 0.71, 5.9, 7.2, 8.1], "optB88-vdW": [-0.7, 0.72, 5.8, 7.1, 8.0], "RPBE": [-1.04, 0.58, 7.3, 8.4, 9.1], "log10_prefactor": 13.4}]}, {"dose": "SiH4", "sum": "CHCHCHC* + 3/2 CHCHC* + SiH4(g) → 5/2 C2H4(g) + 7/4 C2* + Si*", "steps": [{"step": "CHCHCHC* → CHCHC* + CH*", "rev-vdW-DF2": [0.58, 1.67, -3.8, -0.8, 1.3], "r²SCAN+rVV10": [0.54, 1.78, -5.0, -1.8, 0.5], "optB88-vdW": [0.54, 1.62, -3.3, -0.4, 1.7], "RPBE": [0.61, 1.73, -4.4, -1.3, 0.9], "bonds_at_the_saddle": "C–C 2.14 Å", "log10_prefactor": 13.9}, {"step": "CHCHC* → CHC* + CH*", "times": "5/2", "rev-vdW-DF2": [0.64, 1.4, -0.9, 1.6, 3.3], "r²SCAN+rVV10": [0.58, 1.43, -1.3, 1.3, 3.1], "optB88-vdW": [0.61, 1.38, -0.8, 1.7, 3.4], "RPBE": [0.66, 1.38, -0.8, 1.7, 3.4], "bonds_at_the_saddle": "C–C 2.10 Å", "log10_prefactor": 13.9}, {"step": "SiH4(g) → SiH4*", "rev-vdW-DF2": [-1.13, 0.0, 5.2, 5.1, 5.1], "r²SCAN+rVV10": [-1.2, 0.0, 5.2, 5.1, 5.1], "optB88-vdW": [-1.04, 0.0, 5.2, 5.1, 5.1], "RPBE": [-0.48, 0.0, 5.2, 5.1, 5.1]}, {"step": "SiH4* → SiH3* + H*", "rev-vdW-DF2": [-0.07, 0.27, 11.2, 11.6, 11.9], "r²SCAN+rVV10": [-0.09, 0.32, 10.7, 11.2, 11.5], "optB88-vdW": [-0.02, 0.3, 10.9, 11.4, 11.7], "RPBE": [0.03, 0.3, 11.0, 11.4, 11.7], "bonds_at_the_saddle": "Si–H 2.15 Å", "log10_prefactor": 14.0}, {"step": "SiH3* → SiH2* + H*", "rev-vdW-DF2": [0.07, 0.23, 11.3, 11.6, 11.9], "r²SCAN+rVV10": [0.11, 0.27, 10.8, 11.2, 11.6], "optB88-vdW": [0.09, 0.26, 10.9, 11.3, 11.6], "RPBE": [0.13, 0.25, 11.0, 11.4, 11.7], "bonds_at_the_saddle": "Si–H 1.98 Å", "log10_prefactor": 13.6}, {"step": "SiH2* → SiH* + H*", "rev-vdW-DF2": [0.24, 0.61, 7.6, 8.7, 9.4], "r²SCAN+rVV10": [0.31, 0.66, 7.2, 8.3, 9.1], "optB88-vdW": [0.26, 0.64, 7.3, 8.4, 9.2], "RPBE": [0.34, 0.63, 7.5, 8.6, 9.3], "bonds_at_the_saddle": "Si–H 2.12 Å", "log10_prefactor": 14.1}, {"step": "SiH* → Si* + H*", "rev-vdW-DF2": [-0.08, 0.28, 10.8, 11.2, 11.5], "r²SCAN+rVV10": [-0.12, 0.32, 10.4, 10.9, 11.3], "optB88-vdW": [-0.01, 0.36, 9.9, 10.5, 10.9], "RPBE": [-0.06, 0.32, 10.3, 10.8, 11.2], "bonds_at_the_saddle": "Si–H 2.03 Å", "log10_prefactor": 13.7}, {"step": "CHC* → C2* + H*", "times": "7/2", "rev-vdW-DF2": [0.46, 1.13, 2.4, 4.3, 5.6], "r²SCAN+rVV10": [0.48, 1.2, 1.7, 3.7, 5.1], "optB88-vdW": [0.48, 1.19, 1.8, 3.8, 5.2], "RPBE": [0.57, 1.21, 1.5, 3.5, 5.0], "bonds_at_the_saddle": "C–H 1.52 Å", "log10_prefactor": 14.2}, {"step": "C2* → 2 C*", "times": "7/4", "note": "Its top isn't a converged saddle, but is held where a learned potential's was.", "rev-vdW-DF2": [0.84, 1.54, -2.5, 0.3, 2.2], "r²SCAN+rVV10": [1.05, 1.76, -4.9, -1.7, 0.6], "optB88-vdW": [0.7, 1.42, -1.2, 1.3, 3.1], "RPBE": [1.04, 1.62, -3.4, -0.4, 1.6], "log10_prefactor": 13.8}, {"step": "CH* + C* → CHC*", "times": "7/2", "rev-vdW-DF2": [-0.58, 0.5, 8.0, 8.8, 9.5], "r²SCAN+rVV10": [-0.63, 0.67, 6.1, 7.3, 8.2], "optB88-vdW": [-0.47, 0.52, 7.8, 8.7, 9.3], "RPBE": [-0.68, 0.53, 7.6, 8.5, 9.2], "bonds_at_the_saddle": "C–C 2.27 Å", "log10_prefactor": 13.2}, {"step": "CHC* + H* → CH2C*", "times": "5/2", "rev-vdW-DF2": [-0.31, 0.71, 5.9, 7.3, 8.2], "r²SCAN+rVV10": [-0.31, 0.75, 5.5, 6.9, 7.9], "optB88-vdW": [-0.38, 0.73, 5.8, 7.1, 8.1], "RPBE": [-0.53, 0.65, 6.6, 7.9, 8.7], "bonds_at_the_saddle": "C–H 1.56 Å", "log10_prefactor": 13.5}, {"step": "CH2C* + H* → CH2CH*", "times": "5/2", "rev-vdW-DF2": [-0.3, 0.55, 7.5, 8.6, 9.3], "r²SCAN+rVV10": [-0.34, 0.6, 7.0, 8.1, 8.9], "optB88-vdW": [-0.31, 0.57, 7.3, 8.4, 9.1], "RPBE": [-0.37, 0.52, 7.9, 8.8, 9.5], "bonds_at_the_saddle": "C–H 1.73 Å", "log10_prefactor": 13.4}, {"step": "CH2CH* + H* → CH3CH*", "times": "5/2", "rev-vdW-DF2": [-0.4, 0.23, 10.5, 11.0, 11.3], "r²SCAN+rVV10": [-0.44, 0.24, 10.4, 10.8, 11.2], "optB88-vdW": [-0.4, 0.26, 10.2, 10.7, 11.0], "RPBE": [-0.5, 0.18, 11.1, 11.4, 11.6], "bonds_at_the_saddle": "C–H 1.76 Å", "log10_prefactor": 13.0}, {"step": "CH3CH* + H* → C2H5*", "times": "5/2", "rev-vdW-DF2": [0.27, 0.93, 3.4, 5.2, 6.4], "r²SCAN+rVV10": [0.27, 0.95, 3.2, 5.0, 6.2], "optB88-vdW": [0.2, 0.94, 3.2, 5.0, 6.2], "RPBE": [-0.08, 0.86, 4.2, 5.8, 6.9], "bonds_at_the_saddle": "C–H 1.62 Å", "log10_prefactor": 13.3}, {"step": "C2H5* → C2H4* + H*", "times": "5/2", "rev-vdW-DF2": [0.29, 0.63, 7.7, 8.7, 9.4], "r²SCAN+rVV10": [0.32, 0.71, 6.9, 8.0, 8.8], "optB88-vdW": [0.34, 0.65, 7.5, 8.5, 9.2], "RPBE": [0.59, 0.76, 6.4, 7.6, 8.4], "bonds_at_the_saddle": "C–H 1.58 Å", "log10_prefactor": 14.2}, {"step": "C2H4* → C2H4(g)", "times": "5/2", "rev-vdW-DF2": [0.77, 0.77, 8.7, 10.0, 11.0], "r²SCAN+rVV10": [0.85, 0.85, 7.8, 9.3, 10.4], "optB88-vdW": [0.72, 0.72, 9.2, 10.5, 11.4], "RPBE": [0.0, 0.0, 13.0, 13.1, 13.1], "log10_prefactor": 16.8}]}]}, "competing_reactions": {"fastest_steps_of_each_reactant_and_ligand": {"Ti(N(CH3)2)3(Cp)*": [{"step": "Ti(N(CH3)2)3(Cp)* → Ti(cyclo[CCHCHCHCH])(N(CH3)2)3* + H*", "values": "as above"}, {"step": "Ti(N(CH3)2)3(Cp)* → Ti(N(CH3)2)3Cp(g)", "rev-vdW-DF2": [1.19, 1.19, 7.4, 9.5, 10.9], "r²SCAN+rVV10": [1.27, 1.27, 6.5, 8.7, 10.3], "optB88-vdW": [1.34, 1.34, 5.8, 8.1, 9.8], "RPBE": [-0.47, 0.0, 13.0, 13.1, 13.1], "log10_prefactor": 19.9}, {"step": "Ti(N(CH3)2)3(Cp)* → Ti(N(CH3)2)3* + (Cp)*", "rev-vdW-DF2": [-1.64, 0.66, 5.4, 6.6, 7.5], "r²SCAN+rVV10": [-1.59, 0.75, 4.5, 5.9, 6.9], "optB88-vdW": [-1.54, 0.66, 5.4, 6.6, 7.5], "RPBE": [-0.86, 1.24, -0.8, 1.6, 3.2], "bonds_at_the_saddle": "Ti–C 2.48 Å", "log10_prefactor": 12.4}], "SiH4*": [{"step": "SiH4* → SiH3* + H*", "values": "as above"}, {"step": "SiH4* → SiH4(g)", "rev-vdW-DF2": [1.13, 1.13, 4.7, 6.7, 8.1], "r²SCAN+rVV10": [1.2, 1.2, 4.1, 6.2, 7.6], "optB88-vdW": [1.04, 1.04, 5.8, 7.6, 8.8], "RPBE": [0.48, 0.48, 11.7, 12.5, 13.0], "log10_prefactor": 16.7}], "N(CH3)2*": [{"step": "N(CH3)2* → CH3NCH2* + H*", "values": "as above"}], "(Cp)*": [{"step": "(Cp)* → cyclo[CCHCHCHCH]* + H*", "rev-vdW-DF2": [-0.05, 1.41, -0.4, 1.9, 3.5], "r²SCAN+rVV10": [-0.07, 1.51, -1.5, 1.0, 2.7], "optB88-vdW": [0.05, 1.56, -2.0, 0.5, 2.4], "RPBE": [0.29, 1.73, -3.8, -0.9, 1.1], "bonds_at_the_saddle": "C–H 1.61 Å", "log10_prefactor": 14.3}]}, "the_precursor_alone": {"about": "One dose and purge of the precursor on the clean face at 400 °C, in rev-vdW-DF2's simulation.", "gases_given_off_less_taken_up_per_nm2": {"H2(g)": 6.8, "Ti(N(CH3)2)3Cp(g)": -0.64, "HCN(g)": 0.076, "CH3NCH2(g)": 0.024, "HN(CH3)2(g)": 0.015}, "left_on_each_nm2": {"C2*": 2.9, "N*": 1.8, "CHCHCHC*": 0.2, "Si*": 0.14, "CHCHC*": 0.13}, "one_of_its_routes": "4 TiSi(s) + Ti(N(CH3)2)3Cp(g) → Ti5Si4(s) + CHCHCHC* + 10 H2(g) + 7/2 C2* + 3 N*", "steps": [{"step": "Ti(N(CH3)2)3Cp(g) → Ti(N(CH3)2)3(Cp)*", "values": "as above"}, {"step": "Ti(N(CH3)2)3(Cp)* → Ti(cyclo[CCHCHCHCH])(N(CH3)2)3* + H*", "values": "as above"}, {"step": "Ti(cyclo[CCHCHCHCH])(N(CH3)2)3* → Ti(N(CH3)2)3* + cyclo[CCHCHCHCH]*", "values": "as above"}, {"step": "Ti(N(CH3)2)3* → Ti(N(CH3)2)2* + N(CH3)2*", "values": "as above"}, {"step": "Ti(N(CH3)2)2* → Ti(CH3NCH2)(N(CH3)2)* + H*", "values": "as above"}, {"step": "Ti(CH3NCH2)(N(CH3)2)* → Ti(N(CH3)2)* + CH3NCH2*", "values": "as above"}, {"step": "cyclo[CCHCHCHCH]* → CHCHCHCHC*", "values": "as above"}, {"step": "CHCHCHCHC* → CHCHCHC* + CH*", "values": "as above"}, {"step": "Ti(N(CH3)2)* → Ti(CH3NCH2)* + H*", "values": "as above"}, {"step": "Ti(CH3NCH2)* → Ti* + CH3NCH2*", "values": "as above"}, {"step": "N(CH3)2* → CH3NCH2* + H*", "values": "as above"}, {"step": "CH3NCH2* → CH3NCH* + H*", "times": "3", "rev-vdW-DF2": [0.25, 0.74, 6.5, 7.7, 8.5], "r²SCAN+rVV10": [0.25, 0.79, 5.9, 7.2, 8.1], "optB88-vdW": [0.21, 0.77, 6.1, 7.4, 8.2], "RPBE": [0.33, 0.79, 5.9, 7.2, 8.1], "bonds_at_the_saddle": "C–H 1.62 Å", "log10_prefactor": 14.1}, {"step": "CH3NCH* → CH3N* + CH*", "times": "3", "rev-vdW-DF2": [-0.82, 0.83, 5.3, 6.7, 7.8], "r²SCAN+rVV10": [-0.94, 0.84, 5.2, 6.6, 7.7], "optB88-vdW": [-0.85, 0.86, 4.9, 6.4, 7.5], "RPBE": [-0.77, 0.94, 4.1, 5.7, 6.9], "bonds_at_the_saddle": "C–N 1.86 Å", "log10_prefactor": 14.0}, {"step": "CH3N* → CH2N* + H*", "times": "3", "rev-vdW-DF2": [0.53, 0.76, 5.7, 6.9, 7.7], "r²SCAN+rVV10": [0.58, 0.83, 5.0, 6.3, 7.2], "optB88-vdW": [0.56, 0.83, 5.0, 6.3, 7.2], "RPBE": [0.72, 0.91, 4.2, 5.6, 6.7], "bonds_at_the_saddle": "C–H 1.82 Å", "log10_prefactor": 13.6}, {"step": "CH2N* → HCN* + H*", "times": "3", "rev-vdW-DF2": [0.5, 1.3, 0.5, 2.7, 4.2], "r²SCAN+rVV10": [0.51, 1.4, -0.6, 1.8, 3.5], "optB88-vdW": [0.59, 1.4, -0.6, 1.8, 3.4], "RPBE": [0.67, 1.41, -0.7, 1.7, 3.4], "bonds_at_the_saddle": "C–H 1.58 Å", "log10_prefactor": 14.1}, {"step": "HCN* → CH* + N*", "times": "3", "rev-vdW-DF2": [-0.57, 0.91, 4.1, 5.7, 6.8], "r²SCAN+rVV10": [-0.67, 0.95, 3.6, 5.3, 6.5], "optB88-vdW": [-0.67, 0.87, 4.4, 6.0, 7.0], "RPBE": [-0.58, 0.9, 4.1, 5.7, 6.9], "bonds_at_the_saddle": "C–N 1.95 Å", "log10_prefactor": 13.6}, {"step": "Ti* → Ti(s)", "values": "as above"}, {"step": "2 H* → H2*", "times": "10", "values": "as above"}, {"step": "H2* → H2(g)", "times": "10", "values": "as above"}, {"step": "5 TiSi(s) → Ti5Si4(s) + Si*", "times": "4/5", "reaction_energy_eV": {"rev-vdW-DF2": 0.77, "r²SCAN+rVV10": 0.93, "optB88-vdW": 0.72, "RPBE": 0.78}}, {"step": "1/2 Ti(s) + Si* → 1/2 TiSi2(s)", "times": "2", "reaction_energy_eV": {"rev-vdW-DF2": -1.04, "r²SCAN+rVV10": -1.15, "optB88-vdW": -0.98, "RPBE": -1.05}}, {"step": "5/6 TiSi2(s) → 1/6 Ti5Si4(s) + Si*", "times": "6/5", "reaction_energy_eV": {"rev-vdW-DF2": 0.4, "r²SCAN+rVV10": 0.43, "optB88-vdW": 0.32, "RPBE": 0.41}}, {"step": "CHC* → C2* + H*", "times": "7", "values": "as above"}, {"step": "C2* → 2 C*", "times": "7/2", "values": "as above"}, {"step": "CH* + C* → CHC*", "times": "7", "values": "as above"}]}, "by_thermodynamics": {"about": "Each reactant's most favourable overall reaction by itself or with the film, whatever its rate, among the calculated solids and this network's gases, by rev-vdW-DF2's free energy at 300 °C.", "Ti(N(CH3)2)3Cp": {"reaction": "26 TiSi(s) + Ti(N(CH3)2)3Cp(g) → 13 TiSi2(s) + 11 TiC(s) + 3 TiN(s) + 23/2 H2(g)", "electronic energy, and free energy at 200, 300 and 400 °C with each gas at 1 bar, in eV": {"rev-vdW-DF2": [-9.34, -17.86, -19.06, -20.28], "r²SCAN+rVV10": [-8.44, -16.96, -18.16, -19.38], "optB88-vdW": [-9.02, -17.53, -18.74, -19.95], "RPBE": [-3.68, -12.2, -13.4, -14.62]}, "agreement": "The functionals agree on the sign at 300 °C, where they differ by up to 5.66 eV, or 33% of its mean size."}, "SiH4": {"reaction": "TiSi(s) + SiH4(g) → TiSi2(s) + 2 H2(g)", "electronic energy, and free energy at 200, 300 and 400 °C with each gas at 1 bar, in eV": {"rev-vdW-DF2": [-0.32, -0.86, -0.96, -1.06], "r²SCAN+rVV10": [-0.2, -0.74, -0.84, -0.94], "optB88-vdW": [-0.1, -0.64, -0.74, -0.84], "RPBE": [-0.08, -0.61, -0.71, -0.82]}, "agreement": "The functionals agree on the sign at 300 °C, where they differ by up to 0.25 eV, or 31% of its mean size."}}, "decomposition_in_the_gas": {"method": "Single points in Gaussian bases in our DFT code, on PBE0-D3(BJ) structures, for the single steps that a search with the learned potential OrbMol-v2 found likeliest. Saddles have transition-state theory's rates, and bonds that break without one a ceiling, from rejoining at every collision. The rates are for 10 Pa of the vapour in 100 Pa of N2, and are forward ones alone, so less is lost where the products rejoin. Surfaces, chains and routes of several steps aren't counted, and can be far faster. Against 5 measured rates of silanes' and aluminium alkyls' eliminations at high pressure, the rates were off by a mean factor of 18.1 in ωB97M-V, 19.8 in PBE0-D3(BJ) and 86.0 in r²SCAN-D4. As free-energy barriers, in ωB97M-V, 8 differences between them of over 0.2 eV (0.68 on average) were 29% off, and 100% had the right sign. So ωB97M-V missed our pass mark (tenfold, with differences under 50% off and 85% right in sign). No transition metal's rate was checked, nor the slowing at low pressure. These rates aren't in the simulation.", "Ti(N(CH3)2)3Cp": {"fastest_at_400_°C": "Ti(N(CH3)2)3Cp → Ti(CH3NCH2)(N(CH3)2)Cp + HN(CH3)2", "log10 of the calculated channels' forward rate per second at 200, 300 and 400 °C": {"ωB97M-V": [-1.6, 0.9, 2.6], "PBE0-D3(BJ)": [-0.1, 2.1, 3.7], "r²SCAN-D4": [-0.2, 2.0, 3.6], "ωB97M(2)": [-1.1, 1.2, 2.9], "CCSD(T)": [-1.4, 1.0, 2.8]}}, "SiH4": {"fastest_at_400_°C": "SiH4 → SiH2 + H2", "doubts": ["This molecule is one of the check's. At 837 °C and high pressure, ωB97M-V's rate for single molecules is 7.4 times too slow."], "log10 of the calculated channels' forward rate per second at 200, 300 and 400 °C": {"ωB97M-V": [-13.9, -9.4, -6.3], "PBE0-D3(BJ)": [-14.8, -10.2, -6.9], "r²SCAN-D4": [-15.2, -10.5, -7.2], "ωB97M(2)": [-14.9, -10.2, -7.0], "CCSD(T)": [-14.4, -9.8, -6.7]}}}}, "simulated_growth": {"about": "Simulated every 25 °C. Growth is the metal's atoms a nm² in the last cycle, and counts from 0.15. It's unlimited, as in chemical vapour deposition, if it's over 30 or if a dose of the precursor by itself still deposits over a quarter as much after 200 to 1,900 s of it, on the shared steps, which lack any traps or routes that this cycle's add. That deposit may then still be changing, by tenfold or more. What one reactant deposits otherwise is named at about that share, and etching is a net loss of the metal. Such rates assume an endless supply of gas. Self-limited growth needn't be saturated, since the cycle may clear the residues that stop a reactant by itself. A window is where growth is self-limited, the metal's share of the deposit is within 9 at.% of the film's, the precursor doesn't go on depositing with its residues, and no foreign solid is named. One is named only if it's favoured at the end of every dose (in unlimited growth, of the precursor's), among the elements and the incomplete set of compounds, nearly all binary, that were calculated. The face also has to hold over one atom a nm² of each of its foreign elements, even if only in whole ligands, so a solid may be favoured within a window too. Of several, the one that gains most for each of its atoms is named, though another may be more stable. All four functionals put every checked deposition from a halide, a carbonyl or RuO4 too far uphill, by about half of its enthalpy's mean size, so a lack of growth, or etching, may be false even where they agree.", "doubt": "The precursor's carbon has no sink in the model's main runs, so any that stays shuts the face, and limits the growth by assumption. A lack of deposition by the precursor alone, or a window's upper end, is therefore no sign that it's stable. In the other limit, if its carbon can also become graphite with no barrier, which may be too easy, the precursor alone first goes on depositing at 400 °C in rev-vdW-DF2. Only bare C atoms and chains become graphite, so any other fragments can jam the face, and delay that by over 100 K.", "rev-vdW-DF2": {"outcomes": {"50 to 200 °C": "no growth of TiSi, with solid SiC favoured", "225 °C": "no growth of TiSi, with solid Si3N4 favoured", "250 to 650 °C": "no growth of TiSi, with solid SiC favoured"}, "°C": [100, 150, 200, 250, 300, 350, 400], "Ti in a cycle": [0, 0, 0, 0, 0, 0, 0], "Si in a cycle": [0, 0.0063, 0, 0, 0, 0, 0], "Ti from the precursor alone, with no sink for its carbon": [0, 0, 0.0082, 0, 0, 0, 0], "Ti from the precursor alone, if its residues can form solids, and its carbon graphite, with no barrier": [0, 0, 0.012, 0.024, 0.072, 0.084, 0.17], "still_changing_in_the_last_cycle": "175, 250 and 450 to 475 °C", "C left in broken ligands by its first dose": [7.8, 9.0, 8.7, 9.1, 7.9, 7.9, 6.9], "at_400_°C_where_the_cycles_give_no_growth": {"left_on_each_nm2": {"Si*": 15, "C2*": 3.6, "N*": 1.1}, "most_limiting_step": "The face is still slowly filling with C, of which the doses remove less than they bring."}}, "r²SCAN+rVV10": {"outcomes": {"50 to 175 °C": "no growth of TiSi, with solid SiC favoured", "200 °C": "no growth of TiSi, with solid Si3N4 favoured", "225 to 650 °C": "no growth of TiSi, with solid SiC favoured"}, "°C": [100, 150, 200, 250, 300, 350, 400], "Ti in a cycle": [0, 0, 0, 0, 0, 0, 0], "Si in a cycle": [0, 0, 0, 0, 0, 0, 0], "Ti from the precursor alone, with no sink for its carbon": [0, 0, 0.015, 0, 0, 0, 0], "Ti from the precursor alone, if its residues can form solids, and its carbon graphite, with no barrier": [0, 0, 0.015, 0.0086, 0.024, 0.023, 0.019], "C left in broken ligands by its first dose": [6.7, 7.0, 8.7, 7.8, 8.0, 7.8, 7.2], "at_400_°C_where_the_cycles_give_no_growth": {"left_on_each_nm2": {"Si*": 15, "C2*": 3.4, "N*": 1.8}}}, "optB88-vdW": {"outcomes": {"50 to 650 °C": "no growth of TiSi, with solid SiC favoured"}, "°C": [100, 150, 200, 250, 300, 350, 400], "Ti in a cycle": [0, 0, 0, 0, 0, 0, 0], "Si in a cycle": [0, 0, 0, 0, 0, 0, 0], "Ti from the precursor alone, with no sink for its carbon": [0, 0, 0.028, 0, 0, 0, 0], "Ti from the precursor alone, if its residues can form solids, and its carbon graphite, with no barrier": [0, 0, 0.029, 0.019, 0.58, 0.49, 0.94], "C left in broken ligands by its first dose": [7.9, 8.8, 8.8, 8.9, 9.4, 9.0, 7.4], "at_400_°C_where_the_cycles_give_no_growth": {"left_on_each_nm2": {"Si*": 15, "C2*": 3.8, "N*": 0.98}, "most_limiting_step": "None was confirmed. Making CH* + N* → HCN* ten times faster both ways raises the growth a few cycles later from 0.0021 to 0.0049, the most of 4 tried that pile up no residue, but that gain fades. Over the last 20 of 200 more cycles the mean growth is 0.00058 with that haste, and 0.00093 without. No other step was followed so long."}}, "RPBE": {"outcomes": {"50 to 650 °C": "no growth of TiSi"}, "°C": [100, 150, 200, 250, 300, 350, 400], "Ti in a cycle": [0, 0, 0, 0, 0, 0, 0], "Si in a cycle": [0, 0, 0, 0, 0, 0, 0], "Ti from the precursor alone, with no sink for its carbon": [0, 0, 0, 0, 0, 0, 0], "Ti from the precursor alone, if its residues can form solids, and its carbon graphite, with no barrier": [0, 0, 0, 0, 0, 0, 0], "C left in broken ligands by its first dose": [0, 0, 0, 0, 0, 0, 0], "at_400_°C_where_the_cycles_give_no_growth": {"left_on_each_nm2": {"Si*": 14}}}, "rev-vdW-DF2, if every adsorbate crowds every other": {"50 to 125 °C": "no growth of TiSi", "150 to 250 °C": "no growth of TiSi, with solid SiC favoured", "275 to 375 °C": "no growth of TiSi, with solid Si3N4 favoured", "400 to 650 °C": "no growth of TiSi"}}, "one_simulated_cycle": {"about": "Cycle 100 of rev-vdW-DF2's simulation at 400 °C, on each nm². Only the largest amounts are given.", "doses": [{"dose": "Ti(N(CH3)2)3Cp", "gases_given_off_less_taken_up": {"H2(g)": 0.0084}, "left_after_its_purge": {"Si*": 15, "C2*": 3.6, "N*": 1.1}, "change_in_solids": {}}, {"dose": "SiH4", "gases_given_off_less_taken_up": {"H2(g)": 0.0089}, "left_after_its_purge": {"Si*": 15, "C2*": 3.6, "N*": 1.1}, "change_in_solids": {}}], "atoms_still_piling_up_in_each_cycle": {"C": 0.0067}}, "simulated_window_up_to_400_°C": {"rev-vdW-DF2": "none", "r²SCAN+rVV10": "none", "optB88-vdW": "none", "RPBE": "none", "agreement": "No functional has one.", "rev-vdW-DF2, if every adsorbate crowds every other": "none"}}